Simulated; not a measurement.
{"formula": "YGa5Al", "space_group": "P4/mmm", "property": "orbital make-up of the electronic states", "method": {"name": "r²SCAN, with Löwdin's projections of the states", "program": "our DFT code", "known_error": "In our tests on 61 crystals, our DFT code and VASP agreed within 0.05 eV on a centre and 1 point on a share nine times in ten, but another choice of orbitals often changes a share by 10 to 60% of itself, and typically moves a centre by 0.1 eV, or by 0.3 for an early metal's d and 0.7 for a metal's p."}, "notes": ["Our DFT code projects the states on free atoms' orbitals, made orthogonal by Löwdin's method, and our own script averages over energy, so counts and shares are approximate.", "A shell's centre is the mean energy of the middle 80% of its filled states, over all its element's atoms, and its marks are the means around their 10% and 90% points. Its count includes its share of the bonds, so a formally empty shell has one too.", "Energies are from the Fermi level, and states are counted down to −17 eV. A shell may have gaps between its marks, so its centre is a mean and needn't be a level. Weight in a distant band can pull a mark far out, and the centre too.", "Densities of states are of both spins, and are converged to about 5%, except beside narrow peaks and in dips. Those at the Fermi level are averaged over about 0.1 eV, so beside a steep edge they take in its tail.", "The rest of the states lies in shells that aren't named, such as most elements' outer s, or in no orbital, as between the atoms. Most metals' empty p shells aren't projected on, so their neighbours' counts and shares take in part of that weight.", "The d shell of Y is wide enough to take in part of the neighbours' states, so its weight in the filled states and at the Fermi level can be too high."], "values": {"filled_shells": {"Y 4d": {"electrons_per_atom": 2.4, "centre_eV": -3.11, "lower_mark_eV": -7.0, "upper_mark_eV": -0.7}, "Ga 4s": {"electrons_per_atom": 1.2, "centre_eV": -6.0, "lower_mark_eV": -9.6, "upper_mark_eV": -1.4}, "Ga 4p": {"electrons_per_atom": 1.9, "centre_eV": -3.58, "lower_mark_eV": -8.4, "upper_mark_eV": -0.8}, "Al 3p": {"electrons_per_atom": 2.1, "centre_eV": -5.22, "lower_mark_eV": -9.0, "upper_mark_eV": -1.7}}, "states_at_the_fermi_level_per_eV_per_atom": 0.35, "mean_states_per_eV_per_atom_in_ranges_from_the_fermi_level": {"−1.5 to 0 eV": 0.35, "−0.3 to 0 eV": 0.34, "0 to 0.3 eV": 0.34, "0 to 1.5 eV": 0.41}, "shares_at_the_fermi_level_percent": {"Ga 4p": 54, "Ga 4s": 21, "Y 4d": 16, "Al 3p": 4, "the rest": 5}, "states_at_the_fermi_level_per_eV_per_atom_of_its_element": {"Y 4d": 0.4, "Ga 4s": 0.1, "Ga 4p": 0.26, "Al 3p": 0.11}}, "structure": {"cell": {"a": 4.469, "c": 6.786}, "sites": [["Y", "1a", 0, 0, 0], ["Ga", "1c", 0.5, 0.5, 0], ["Ga", "4i", 0, 0.5, 0.2977], ["Al", "1b", 0, 0, 0.5]], "relaxed_in": "r²SCAN", "starting_structure": "a calculated one from the Alexandria database"}, "ground_state": {"method": "r²SCAN", "program": "our DFT code", "energy_above_hull_meV_per_atom": 93, "magnetic_order": "none"}, "notes_on_the_results": {"notes": ["Within 1.5 eV of the Fermi level the density of states, per eV and atom and averaged over about 0.1 eV, is highest (0.48) at +0.45 eV. Within 1.5 eV of the Fermi level it is lowest (0.26) at −0.35 eV."]}, "run_times": {"this_property": ["Our DFT code, r²SCAN single point with density of states (7 atoms, 384 k-points, 2,250-point k-mesh for the density of states): 33 s on 4 vCPUs (AMD EPYC)."]}}